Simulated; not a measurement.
{"formula": "CsYIn2Br6", "space_group": "R3", "property": "band gap", "method": {"name": "HSE06, without phonons or spin–orbit coupling, but for the values that name the coupling", "program": "dft", "known_error": "In our tests on 31 oxides and halides of Zn, Cd, Ga, In, Ge, Sn or Sb, HSE06's gap was nearly always narrower than the measured one, by 0.55 eV on average."}, "notes": ["HSE06's band edges were sought on its k-mesh, at points where the ground state's bands lie at or near their edges, and where its own levels pointed to a narrower gap. So a place that symmetry doesn't fix is usually taken from those bands, and is only rough.", "Coordinates of k are in the reciprocal axes of the conventional cell."], "caution": "The crystal's structure or ground state is in some doubt; see the notes after the results.", "values": {"band_gap_eV": 3.82, "gap_type": "indirect", "valence_top_at": "Γ", "conduction_bottom_at": "near k = (0.55, −0.37, 0.85)", "least_direct_gap_eV": 4.07, "least_direct_gap_at": "near k = (0.49, −0.28, 1.02)", "band_gap_with_spin_orbit_eV": 3.75}, "structure": {"cell": {"a": 8.333, "c": 18.937}, "sites": [["Cs", "3a", 0, 0, 0], ["Y", "3a", 0, 0, 0.4621], ["In", "3a", 0, 0, 0.2437], ["In", "3a", 0, 0, 0.7707], ["Br", "9b", 0.0475, 0.3047, 0.539], ["Br", "9b", 0.0419, 0.7654, 0.3648]], "relaxed_in": "r²SCAN+rVV10", "starting_structure": "a calculated one from the Alexandria database"}, "ground_state": {"method": "r²SCAN+rVV10", "program": "dft", "energy_above_hull_meV_per_atom": 72, "band_gap_eV": 3.33, "magnetic_order": "none"}, "notes_on_the_results": {"notes": ["The gap with spin–orbit coupling is HSE06's, less the 0.07 eV that the coupling takes from the gap in r²SCAN on this structure.", "The remaining notes are on the crystal's structure and ground state.", "The crystal's relaxation moved far from the starting structure."]}, "run_times": {"this_property": ["HSE06 single point with band energies (10 atoms, 16 k-points, bands at 4 k-points): 29 s on 16 vCPUs (Intel Xeon).", "r²SCAN single point, 2 runs (10 atoms): 10 s (3×3×3 k-mesh) and 24 s (5×5×5 k-mesh) on 4 vCPUs (Intel Xeon).", "r²SCAN single point with band energies, 3 runs (10 atoms, 3×3×3 k-mesh): from 22 s (bands at 33 k-points) to 30 s (bands at 47 k-points) on 4 vCPUs (Intel Xeon), summing to 74 s.", "r²SCAN+SOC single point with band energies (10 atoms, 3×3×3 k-mesh, with a search for the band edges over many further k-points): 33 s on 16 vCPUs (Intel Xeon).", "Together these used 24 vCPU-minutes.", "Of these, the runs added for a study of the band edges with spin–orbit coupling (methods run: r²SCAN, r²SCAN+SOC) used 16 vCPU-minutes.", "A calculation may also rest on runs that weren't added for it."]}}